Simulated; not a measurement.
{"title": "I* + H* → HI(g), at an adatom and the nearest rest atom (Ge–I and Ge–H) on Si(111)-2×2 with adatoms", "sort": "recombinative desorption", "process": "epitaxy on Si from the vapour, or its doping, pretreatment or contamination", "equation": "I* + H* → HI(g)", "surface": "Si(111)-2×2 with adatoms: one adatom over a second-layer atom (the T4 site) and one rest atom in each 2×2 unit, as a model of the clean face's larger reconstruction. It is clean but for the reacting site. The site is an adatom and the nearest rest atom (Ge and Ge), of which the first bears I and the second H. In the equation, * marks a group on the surface.", "series": [{"series": "recombinative desorption, as the reaction changes (crystal: Si; face: (111)-2×2 with adatoms; cover of the other sites: none; site: an adatom and the nearest rest atom; site's atoms: Ge and Ge)", "what_changes": "the reaction", "here": "I* + H* → HI(g), at an adatom and the nearest rest atom (Ge–I and Ge–H)"}, {"series": "recombinative desorption, as the face changes (reaction: I* + H* → HI(g); crystal: Si; cover of the other sites: none; site's atoms: Ge and Ge)", "what_changes": "the face", "here": "(111)-2×2 with adatoms, at an adatom and the nearest rest atom (Ge–I and Ge–H)"}, {"series": "recombinative desorption, as the site's atoms change (reaction: I* + H* → HI(g); crystal: Si; face: (111)-2×2 with adatoms; cover of the other sites: none; site: an adatom and the nearest rest atom)", "what_changes": "the site's atoms", "here": "at an adatom and the nearest rest atom (Ge–I and Ge–H)"}], "method": {"slab": "The slab has 8 atomic layers, and was built at the bulk's r²SCAN+rVV10 lattice constants. Its lowest two layers are held, as is the underside's ending of H. The top's reconstruction and cover were chosen, and weren't tested against others. For this record DFT relaxed all but the 36 held atoms of the slab's 113 (Ge₂Si₉₇H₁₃I), in a periodic cell of 13.31 by 13.31 Å at 60° (1.54 nm²) that is 27.5 Å high.", "dft": "Plane-wave PAW DFT in our DFT code, with a cutoff of 510 eV (around which the plane waves fade out), a 2×2 mesh of k-points shifted from Γ by 0.5 and 0.5 of a step, Gaussian smearing of 0.02 eV and a dipole correction. Each gas is one molecule in a box, at the same cutoff. Structures were converged on r²SCAN+rVV10's own forces, to 0.03 eV/Å unless a doubt says otherwise, by our optimiser, in which a learned potential only chooses the next point. Each energy is then a single point with a search for lower electronic states, magnetic ones included. The values in HSE06-D3(BJ), rev-vdW-DF2 and RPBE are such single points on r²SCAN+rVV10's structures, and not those methods' own minima or saddles. RPBE has no dispersion term, so can put a state that dispersion binds, as it does a large adsorbed molecule, far too high.", "search": "Paths were searched with the potential PET-MAD (PET-MAD-S 1.6, learned from r²SCAN without spin), with D3(BJ) added. From 2 choices of reacting atoms it relaxed 80 poses with the bonds half made, tried to climb from 4 of them to saddles, and drove the bonds from 10 other starts, and found 10 paths, repeats included. One of the lowest paths was then tried in DFT. A lower path, or another reaction altogether, may exist.", "zero_point_terms": "They are harmonic, from the vibrations of 13 atoms at and around the reacting bonds, with all the others held. Each is for r²SCAN+rVV10's own states, and needn't suit a method whose value is between others."}, "known_errors": ["This sort of step missed our check against measurements. Against 6 measured barriers to the desorption of H₂ from Si, Ge and diamond, and of HCl and HBr from Ge, with zero-point terms added and the lowest of our mechanisms for each, r²SCAN+rVV10 was off by 0.33 eV on average (15% of their mean size), and too high in 4. On the same structures the error was 0.34 eV (15%) in HSE06-D3(BJ), 0.43 eV (19%) in rev-vdW-DF2, 0.49 eV (21%) in RPBE. Of 8 differences over 0.3 eV between those cases, r²SCAN+rVV10 had the right sign in 8, and was off by 0.63 eV (39%) on average. Most of the references rest on desorption peaks with an assumed prefactor, and are uncertain by about 15%. The largest misses, on diamond, are each for one mechanism. ", "In 94 random steps of this kind, a second search with two to four times the tries found a path more than 0.1 eV lower, or one with no barrier, in 6, where barriers averaged 1.0 eV. Six slower ones hadn't ended, and neither search can find a mechanism that wasn't among its routes.", "On our structures, mostly of non-metals, VASP's single points repeated 133 of r²SCAN+rVV10's barriers to 0.008 eV on average (1% of their mean size), and 159 reaction energies to 0.012 eV (1%). A finer k-mesh moved such values by under 0.01 eV on average (under 1%), and by 0.17 eV at most.", "Energies are electronic ones, extrapolated to no smearing, with no zero-point, thermal or entropy terms and no spin–orbit coupling. They hold for this slab and coverage, and the slab's size wasn't varied for this case."], "reacting_bonds": {"site_and_mechanism": "the two groups join and leave", "bonds_to_form": ["I112–H113"], "bonds_to_break": ["Ge3–H113"], "bonds_free_to_break_or_stay": ["Ge110–I112", "Ge110–Si4"]}, "outcome": "No saddle was found. The atoms were dragged into the product's bonding, and fell out of it when they were let go. So as far as it was followed, the step needs only the rise to the products apart. The rest of the way to the gas wasn't calculated.", "values": [{"quantity": "rise with no saddle", "definition": "The energy of the products apart less that of the surface before the step. r²SCAN+rVV10 found no saddle on the way. The other methods didn't test for one.", "eV": {"r²SCAN+rVV10": 1.94, "HSE06-D3(BJ)": 2.08, "rev-vdW-DF2": 1.65, "RPBE": 1.44}, "agreement": "The slab's 3 methods with dispersion span 0.43 eV, or 22% of r²SCAN+rVV10's value.", "zero_point_term_to_add_eV": {"r²SCAN+rVV10": -0.1}}, {"quantity": "reaction energy", "definition": "The energy of the products apart less that of the surface before the step. It's negative where the step releases energy. The surface after is the lowest of 2 relaxed forms.", "eV": {"r²SCAN+rVV10": 1.94, "HSE06-D3(BJ)": 2.08, "rev-vdW-DF2": 1.65, "RPBE": 1.44}, "agreement": "The slab's 3 methods with dispersion agree on the sign, and span 0.43 eV, or 22% of r²SCAN+rVV10's value. RPBE, without dispersion, has the same sign as r²SCAN+rVV10.", "zero_point_term_to_add_eV": {"r²SCAN+rVV10": -0.1}}], "states": {"about": "All of these are r²SCAN+rVV10's, unless a key names another method. An atom's number is its place in the cell, and a bonded neighbour is any atom within about 1.3 times the sum of the covalent radii, which at a saddle can be a mere contact. Energies count from the surface before the step, with any arriving gas far away. Stiff vibrations are the harmonic ones above 1300 cm⁻¹, of the atoms around the reacting bonds alone. Bader's charges are left out where their basins were doubtful, and on a slab with covalent bonds between like atoms, where their signs can mislead. Löwdin's are on another scale, and are too positive by the electrons that their orbitals miss, as their mean shows. A slab's gap and edges are those of the whole thin slab at its k-points, surface states and underside included, so they aren't the material's own. Those points omit Γ, so they can overstate even the slab's gap, and serve only to compare states. Where a molecule has no bound empty level, its LUMO is a state of its box. The dipole is the whole cell's, and is positive where its positive end is on top.", "in_order": [{"state": "the surface before the step", "is": "a minimum", "energy_eV": 0.0, "lengths_Å": {"I112–H113": 5.02, "Ge3–H113": 1.54, "Ge110–I112": 2.57, "Ge110–Si4": 2.55}, "stiff_vibrations_per_cm": [2069], "bonded_neighbours_Å": {"Ge3": "H113 1.54, Si15 2.37, Si14 2.37, Si17 2.37", "Si4": "Si16 2.36, Si13 2.41, Si18 2.41, Ge110 2.55", "Ge110": "Si2 2.55, Si6 2.55, Si4 2.55, Si16 2.73, I112 2.57", "I112": "Ge110 2.57", "H113": "Ge3 1.54"}, "loewdin_charges_e": {"Ge3": 0.03, "Si4": 0.05, "Ge110": 0.1, "I112": -0.12, "H113": -0.01, "mean of all atoms": 0.04}, "gap_eV": {"r²SCAN+rVV10": 0.73, "HSE06-D3(BJ)": 1.04}, "band_edges_from_the_vacuum_eV": {"r²SCAN+rVV10": {"highest_filled": -5.35, "lowest_empty": -4.62}, "HSE06-D3(BJ)": {"highest_filled": -5.49, "lowest_empty": -4.46}}, "dipole_e_Å": -0.43}, {"state": "the path's start", "is": "a minimum", "energy_eV": 0.0, "lengths_Å": {"I112–H113": 5.02, "Ge3–H113": 1.54, "Ge110–I112": 2.57, "Ge110–Si4": 2.55}}, {"state": "the path's end", "is": "no minimum, but the point to which the atoms were dragged", "energy_eV": 1.77, "lengths_Å": {"I112–H113": 1.62, "Ge3–H113": 3.5, "Ge110–I112": 4.39, "Ge110–Si4": 2.58}}, {"state": "the surface after the step", "is": "a minimum", "lengths_Å": {"Ge110–Si4": 2.57}, "bonded_neighbours_Å": {"Ge3": "Si15 2.42, Si14 2.42, Si17 2.42", "Si4": "Si16 2.38, Si13 2.39, Si18 2.39, Ge110 2.57", "Ge110": "Si16 2.49, Si4 2.57, Si2 2.57, Si6 2.57"}, "loewdin_charges_e": {"Ge3": -0.21, "Si4": 0.08, "Ge110": 0.08, "mean of all atoms": 0.04}, "gap_eV": {"r²SCAN+rVV10": 0.73, "HSE06-D3(BJ)": 1.04}, "band_edges_from_the_vacuum_eV": {"r²SCAN+rVV10": {"highest_filled": -5.08, "lowest_empty": -4.36}, "HSE06-D3(BJ)": {"highest_filled": -5.2, "lowest_empty": -4.16}}, "dipole_e_Å": -0.2}, {"state": "the leaving gas", "is": "a molecule of HI", "lengths_Å": {"I112–H113": 1.61}, "stiff_vibrations_per_cm": [2319], "bonded_neighbours_Å": {"I112": "H113 1.61", "H113": "I112 1.61"}, "loewdin_charges_e": {"I112": -0.04, "H113": 0.11, "mean of all atoms": 0.04}, "homo_lumo_gap_eV": {"r²SCAN+rVV10": 5.62, "HSE06-D3(BJ)": 6.2}}]}, "structures": {"about": "Positions in Å of the reacting groups and the atoms that hold them, with the vacuum along +z. The slab is periodic in its plane, so two bonded atoms may be printed a cell apart. The minima and saddles are r²SCAN+rVV10's.", "the path's start": "Si2 9.00 0.14 17.63; Ge3 5.55 1.92 17.79; Si4 12.03 1.92 17.62; Si6 9.00 3.71 17.63; Si13 13.21 -0.11 17.08; Si14 6.69 -0.01 17.03; Si15 3.32 1.92 17.01; Si16 9.99 1.92 16.44; Si17 6.69 3.86 17.03; Si18 13.21 3.95 17.08; Ge110 10.00 1.92 19.16; I112 9.95 1.92 21.73; H113 5.54 1.92 19.33", "the surface after the step": "Si2 8.92 0.07 17.55; Ge3 5.55 1.93 18.27; Si4 12.12 1.93 17.56; Si6 8.92 3.78 17.55; Si13 13.24 -0.13 17.05; Si14 6.59 0.11 17.05; Si15 3.46 1.93 17.05; Si16 9.99 1.93 16.49; Si17 6.59 3.74 17.05; Si18 13.24 3.98 17.06; Ge110 9.98 1.92 18.98"}, "run_times": ["relaxations with the learned potential PET-MAD and D3(BJ) (113 atoms): 53 s on 8 vCPUs (AMD EPYC).", "search for the step's paths with the learned potential PET-MAD and D3(BJ) (113 atoms): 960 s on 16 vCPUs (AMD EPYC).", "r²SCAN+rVV10 relaxation in our DFT code, with the learned potential PET-MAD choosing the steps, 3 runs (111 to 113 atoms): 107 to 148 s each on 16 vCPUs (AMD EPYC, Intel Xeon).", "r²SCAN+rVV10 single point in our DFT code, with a search for lower electronic states, 6 runs (111 to 113 atoms): 210 to 482 s each on 16 vCPUs (AMD EPYC, Intel Xeon, Intel Xeon 6975P-C).", "r²SCAN+rVV10 search for saddles and their ends in our DFT code, with the learned potential PET-MAD choosing the steps (113 atoms): 3,936 s on 16 vCPUs (Intel Xeon).", "r²SCAN+rVV10 relaxation of a molecule in our DFT code, with the learned potential PET-MAD choosing the steps (2 atoms): 15 s on 8 vCPUs (AMD EPYC).", "r²SCAN+rVV10 single point of a molecule in our DFT code, with a search for lower electronic states (2 atoms): 20 s on 8 vCPUs (AMD EPYC 9755).", "rev-vdW-DF2 single point of a molecule in our DFT code, with a search for lower electronic states (2 atoms): 16 s on 8 vCPUs (AMD EPYC 9755).", "RPBE single point of a molecule in our DFT code, with a search for lower electronic states (2 atoms): 8 s on 8 vCPUs (AMD EPYC 9755).", "HSE06-D3(BJ) single point of a molecule in our DFT code, with a search for lower electronic states (2 atoms): 17 s on 8 vCPUs (AMD EPYC 9755).", "rev-vdW-DF2 single point in our DFT code, with a search for lower electronic states, 2 runs (111 to 113 atoms): 266 to 276 s each on 16 vCPUs (Intel Xeon).", "RPBE single point in our DFT code, with a search for lower electronic states, 2 runs (111 to 113 atoms): 94 to 97 s each on 16 vCPUs (AMD EPYC).", "HSE06-D3(BJ) single point in our DFT code, with a search for lower electronic states, 2 runs (111 to 113 atoms): 19 s each on one H100.", "r²SCAN+rVV10 force constants by finite differences in our DFT code, 2 runs (111 to 113 atoms): 954 to 1,150 s each on 16 vCPUs (AMD EPYC, Intel Xeon).", "r²SCAN+rVV10 force constants by finite differences in our DFT code (2 atoms): 47 s on 8 vCPUs (AMD EPYC 9755)."]}